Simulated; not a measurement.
{"title": "A matched pair for the selective deposition of Ru: RuCp₂, with butanal as the inhibitor, on Ru(0001) and on SiOCH", "precursor": "RuCp₂ [bis(cyclopentadienyl)ruthenium]", "inhibitor": "butanal", "co-reactant": "H₂ [hydrogen]", "series": ["Selective deposition: each precursor, after butanal, on two surfaces. The first is bare Ru(0001), and the second is methylated amorphous SiO₂ (a model of SiOCH), with 2.8 Si–CH₃ and 1.4 OH per nm²", "Selective deposition: RuCp₂ [bis(cyclopentadienyl)ruthenium], after each inhibitor, on two surfaces. The first is bare Ru(0001), and the second is methylated amorphous SiO₂ (a model of SiOCH), with 2.8 Si–CH₃ and 1.4 OH per nm²"], "method": "Plane-wave PAW DFT, on periodic slabs. Learned potentials quenched any glass and proposed the poses and paths, and r²SCAN+rVV10 refined the lowest, so it gives the structures, bond lengths and charges. The other functionals' energies are single points on those structures, with hybrids only where the slab has a gap. A lower pose or path may exist, and only a few sorts of first reaction were searched. On a layer those were up to three sorts at what is left of the surface, and one attack on the inhibitor.", "known_errors": "Such calculations failed our test of whether they predict a measured selectivity. A kinetic rule, which we fixed beforehand, turned their energies into a call of growth on one surface, on the other, or with no selectivity. It was right for 22 of 50 published cases (44%), where always saying “no selectivity” is right for 25. Of the 25 selective cases it got 6 and had 3 backwards, and it called 9 of the other 25 selective. Where all the functionals agreed it was right for 19 of 38. On 24 further cases it got 11, as does that same guess. This tests the slabs, the energies and that rule together, and says nothing of any one energy's accuracy. The simpler comparisons of rates that are given here weren't tested themselves, and neither they nor the methods' agreement should be read as a forecast of whether or where a film grows. Each surface is one small, ideal patch, which is taken to stay as it is. A rate is that of the most reactive site that was found, however scarce, so a face with few such sites can seem as reactive as one with many. Steps, grain boundaries, dirt, later reactions, the precursor's decomposition in the gas and the growth of nuclei are left out, so a ratio of first steps' rates isn't a film's selectivity. This method's transition states missed our check against measurements: r²SCAN+rVV10 put 18 of 19, mostly of small molecules on silicon and metals, lower against the gas than experiments do, and was off by 0.38 eV on average (76% of their mean size, or 3.7 decades in a rate at 250 °C), and rev-vdW-DF2 by 0.30 eV (59%). A second check judged r²SCAN+rVV10's mean errors by pass marks that we fixed beforehand. Its measurements are mostly of small molecules, and its desorptions mostly of weakly bound ones, near 200 K. The 55 free-energy barriers to desorption from metals were 22% off, mostly too high, which passes, but is no better than guessing one value for all (rev-vdW-DF2 was 30% off, mostly too low, and misses). Without Au and Ag r²SCAN+rVV10's error is 32%, which would miss. The 31 on bare oxides and graphite were 18% off, which passes (rev-vdW-DF2 was 29% off, and misses). The 20 prefactors of desorption were 1.5 decades off, mostly too high, which only just passes, but is no better than guessing one value for all. The 16 free-energy barriers to a first reaction on metals were 26% off, mostly too low, which misses (rev-vdW-DF2 was 26% off, mostly too low, and misses). The 14 free-energy barriers to a layer's decomposition on metals were 51% off, mostly too high, which misses, and is no better than guessing one value for all (rev-vdW-DF2 was 50% off, and misses). The worst was four times too high, in a perfect layer that left its fragments no free site, and 3 more layers gave no value. The 10 chances that a precursor reacts at a collision were 4.2 decades off, too high in 8, which misses, and is no better than guessing one value for all (rev-vdW-DF2 was 4.0 decades off, too high in 8, and misses). About half of those references are our estimates from the dose that saturates a face, whereas the calculation is for its best site. The 12 chances that H₂ or CH₄ reacts at a collision with a metal were 1.6 decades off, too high in 12, which passes (rev-vdW-DF2 was 1.0 decades off, too high in 10, and passes). The 43 full layers' densities were 27% off, which misses. On metals the outcome was right for 42 of 43 molecules that react on heating, and 18 of 27 that leave whole, which misses. Another 5 of its slowest cases hadn't ended. No rate was checked for a precursor of Mo, Ru or Hf, on a native oxide, or for any precursor on a layer. The SiOCH slab may not be in its lowest form. ", "definitions": "Energies are electronic ones, in eV, with no zero-point term. A binding energy, a top and a reaction energy count from the surface and the molecule apart, and are negative where they lie lower. A reaction's top is its highest saddle, or what stands in for one, and its products may lie higher still. Its barrier is that top above the whole molecule's bound state, as it's given. No barrier was searched between that state and the gas or a path's start, so the desorption barrier is taken as the binding's size. A reaction's values are those of the site where its path was followed, and its product may lie lower at another. A table of the fastest reaction's rates takes each method's own fastest at each temperature. But on a layer each reaction's way in from the gas was followed too, and gives the top where it's the harder step. A layer's loss counts from the intact layer, with any co-reactant apart. It's that of one of the better-held molecules, so a weaker one may go sooner, and the last ones later. A method that has no value for it is given r²SCAN+rVV10's in the fates. Those and the uptakes are a freshly dosed layer's, before any co-reactant. A star marks what is bound to the surface, and ·H a molecule or ligand that has taken up a hydrogen.", "rates": {"about": "Rates are by transition-state theory, from each named method's energies on r²SCAN+rVV10's structures, with a value for each temperature. The spread is the range of the methods' logarithms. rev-vdW-DF2 and optB88-vdW are close kin, so their agreement shows little. Gases are ideal, with their translation, rigid rotation, symmetry number and spin. Calculated vibrations are r²SCAN+rVV10's harmonic ones, of the whole molecule and of the surface's light atoms that it engages. A small imaginary one counts as real, and any under 50 cm⁻¹ is raised to that. Estimated vibrations come from a rule of ours, which turns a gas's rigid motions into soft vibrations and is fitted to calculated ones, so their prefactors are only typical ones. On 919 calculated states, most of them outside that fit, it misses the free energy's thermal part by 12% on average (about 13-fold in a rate at 280 °C), and by far more with bulky ligands, so it's shifted to match a like calculated state where there is one. For a bulky precursor that is bonded or reacting on an insulator's layer, that shift instead comes from fits of ours to how tightly its structure is held, made on about 4,000 calculated states. With each face left out in turn, they miss those states' thermal part by 5% on average (about threefold in a rate at 250 °C). They're less sure in the most crowded states, and at a top that is no saddle. On a conductor's layer the same fits are used, and are less sure, since they were made on insulators. They're corrected there by half of their mean miss on the clean face, for that precursor or else for others. Every site is taken to cover 0.2 nm², to match the calculated one, to ignore its neighbours and to trap each molecule that strikes it while it's empty. Desorption follows from that by detailed balance. “At once” marks a constant over kT/h, about 10¹³ s⁻¹, where this theory fails and no spread is given. A reaction's rate is how fast an unreacted site is converted for good, if that were its only reaction. A product can fall back until its by-product leaves, or until a further step uses it up, which is assumed to take a second. Only the time that a site spends unreacted is counted, so a rate can exceed that step's. A layer's group that leaves as a molecule counts as lost only once it's in the gas. An H atom that splits off an arriving molecule on a metal is assumed not to return. The rate includes the wait for a molecule, so it can't exceed the collisions, and methods that all reach that limit may still differ on the barrier. Tunnelling, other conformers and a weakly bound molecule's free gliding are left out, so the spread isn't the whole error. These are single steps on an ideal face, and not rates of growth.", "celsius": [150, 250, 350], "pressures_Pa": {"precursor": 10, "inhibitor": 100, "co-reactant": 100}}, "surfaces": {"Ru(0001)": {"is": "bare Ru(0001)", "work_function_eV": {"r²SCAN+rVV10": 5.15}}, "SiOCH": {"is": "methylated amorphous SiO₂ (a model of SiOCH), with 2.8 Si–CH₃ and 1.4 OH per nm²", "note": "This is one patch of 1.5 nm² of one glass, whose sites differ from each other and from other patches'. It has strained small rings, and hollows about 5 Å deep. Its methyls are all on top, where a real low-k film also has them inside, and often pores.", "slab's_band_edges_from_the_vacuum_eV": {"r²SCAN+rVV10": {"highest_filled": -7.73, "lowest_empty": -1.43}, "HSE06-D3(BJ)": {"highest_filled": -8.57, "lowest_empty": -1.24}}}}, "precursor_on_the_clean_surfaces": {"Ru(0001)": {"cell": "1.01 nm², 64 atoms before the gas, 3×3 k-points and 510 eV", "doubts": ["Some of these results are doubtful; see the notes after them."], "whole_molecule": {"shortest_distances_Å": {"its Ru to the face's Ru": 2.47, "its C to the face's Ru": 2.13}, "its_most_stretched_bond": "Ru–C, by 111%", "bader_charge_of_the_bound_molecule_e": -0.47, "binding_energy_eV": {"r²SCAN+rVV10": -2.71, "rev-vdW-DF2": -2.33, "optB88-vdW": -2.21, "spread": "0.50 eV (18%)"}, "vibrations": "calculated"}, "fastest_reaction_by_r²SCAN+rVV10_at_250_C": {"equation": "RuCp₂ → C₁₀H₉Ru* + H*, by C–H scission", "doubts": ["Some of these results are doubtful; see the notes after them."], "sort": "scission of one of its C–H bonds", "lengths_at_its_top_Å": {"C–H, parting": 1.55}, "bader_charge_of_the_gas's_atoms_at_its_end_e": -0.76, "vibrations": "calculated", "log10_prefactor_per_second_at_250_C": 12.5, "notes_on_the_results": {"doubts": ["By r²SCAN+rVV10 at 250 °C its H could return within a second, so its rate holds only if that H is carried off."]}}, "log10_rate_of_the_fastest_reaction_per_site_per_second": {"r²SCAN+rVV10": [4.2, 4.2, 4.1], "rev-vdW-DF2": [4.2, 4.2, 4.1], "optB88-vdW": [4.2, 4.2, 4.1], "spread": [0.0, 0.0, 0.0]}, "notes_on_the_results": {"doubts": ["The bound molecule comes within 2.9 Å of its periodic image, so its energy includes that contact.", "The bound molecule has a bond far longer than in the gas (Ru–C, by 111%), so it's only loosely called whole. Its binding, and the barriers that count from it, are those of a molecule that has already opened or partly come apart."]}}}, "inhibitor_on_the_clean_surfaces": {"Ru(0001)": {"cell": "1.01 nm², 64 atoms before the gas, 3×3 k-points and 540 eV", "whole_molecule": {"shortest_distances_Å": {"its C to the face's Ru": 2.16, "its O to the face's Ru": 2.12, "its H to the face's Ru": 1.82}, "its_most_stretched_bond": "C–O, by 12%", "bader_charge_of_the_bound_molecule_e": -0.56, "binding_energy_eV": {"r²SCAN+rVV10": -1.67, "rev-vdW-DF2": -1.35, "optB88-vdW": -1.28, "spread": "0.39 eV (23%)"}, "vibrations": "calculated", "desorption": {"log10_prefactor_per_second_at_250_C": 18.3, "log10_rate_constant_per_second": {"r²SCAN+rVV10": [-1.5, 2.3, 4.8], "rev-vdW-DF2": [2.2, 5.3, 7.4], "optB88-vdW": [3.1, 6.0, 8.0], "spread": [4.6, 3.7, 3.2]}}}, "fastest_reaction_by_r²SCAN+rVV10_at_250_C": {"equation": "butanal → C₄H₇O* + H*, by C–H scission", "doubts": ["Some of these results are doubtful; see the notes after them."], "sort": "scission of one of its C–H bonds", "lengths_at_its_top_Å": {"C–H, parting": 1.49}, "bader_charge_of_the_gas's_atoms_at_its_end_e": -0.89, "barrier_eV": {"r²SCAN+rVV10": 0.11, "rev-vdW-DF2": 0.15, "optB88-vdW": 0.22, "spread": "0.11 eV (100%)"}, "top_eV": {"r²SCAN+rVV10": -1.56, "rev-vdW-DF2": -1.21, "optB88-vdW": -1.06, "spread": "0.50 eV (32%)"}, "reaction_energy_eV": {"r²SCAN+rVV10": -2.26, "rev-vdW-DF2": -1.88, "optB88-vdW": -1.74, "spread": "0.52 eV (23%)"}, "vibrations": "calculated", "log10_prefactor_per_second_at_250_C": 13.0, "notes_on_the_results": {"doubts": ["Its reaction energy is that of a lower form of the product, to which no way was calculated."]}}, "log10_rate_of_the_fastest_reaction_per_site_per_second": {"r²SCAN+rVV10": [5.5, 5.4, 5.4], "rev-vdW-DF2": [5.5, 5.4, 5.4], "optB88-vdW": [5.5, 5.4, 5.4], "spread": [0.0, 0.0, 0.0]}}, "SiOCH": {"whole_molecule": {"shortest_distances_Å": {"its O to the face's H": 1.72}, "bader_charge_of_the_bound_molecule_e": 0.03, "binding_energy_eV": {"r²SCAN+rVV10": -0.84, "rev-vdW-DF2": -0.8, "optB88-vdW": -1.0, "HSE06-D3(BJ)": -0.9, "ωB97M-V": -0.87, "spread": "0.20 eV (24%)"}, "vibrations": "calculated", "desorption": {"log10_prefactor_per_second_at_250_C": 17.4, "log10_rate_constant_per_second": {"r²SCAN+rVV10": [8.7, 10.3, 11.5], "rev-vdW-DF2": [9.2, 10.8, 11.8], "optB88-vdW": [6.7, 8.8, 10.1], "HSE06-D3(BJ)": [8.0, 9.8, 11.0], "ωB97M-V": [8.3, 10.1, 11.2], "spread": [2.5, 2.0, 1.7]}}}, "fastest_reaction_by_r²SCAN+rVV10_at_250_C": {"equation": "O–H* + butanal → O–(butanal·H)*", "sort": "addition of the face's O–H across its C=O bond", "lengths_at_its_top_Å": {"O–H, parting": 1.73, "H–O, forming": 1.01, "C–O, forming": 2.22}, "bader_charge_of_the_gas's_atoms_at_its_end_e": 0.02, "barrier_eV": {"r²SCAN+rVV10": 1.69, "rev-vdW-DF2": 1.59, "optB88-vdW": 1.61, "HSE06-D3(BJ)": 1.81, "ωB97M-V": 1.83, "spread": "0.24 eV (14%)"}, "top_eV": {"r²SCAN+rVV10": 0.85, "rev-vdW-DF2": 0.79, "optB88-vdW": 0.6, "HSE06-D3(BJ)": 0.91, "ωB97M-V": 0.96, "spread": "0.36 eV (42%)"}, "reaction_energy_eV": {"r²SCAN+rVV10": -0.83, "rev-vdW-DF2": -0.73, "optB88-vdW": -0.87, "HSE06-D3(BJ)": -0.9, "ωB97M-V": -0.85, "spread": "0.17 eV (20%)"}, "vibrations": "calculated", "log10_prefactor_per_second_at_250_C": 12.2}, "log10_rate_of_the_fastest_reaction_per_site_per_second": {"r²SCAN+rVV10": [-11.2, -9.1, -8.0], "rev-vdW-DF2": [-10.6, -8.6, -8.6], "optB88-vdW": [-8.3, -6.9, -7.5], "HSE06-D3(BJ)": [-12.0, -9.7, -8.2], "ωB97M-V": [-12.6, -10.2, -8.6], "spread": [4.3, 3.3, 1.1]}, "other_reactions": [{"equation": "butanal → C₄H₈O(CH₃)*, with what it took from the face in brackets", "r²SCAN+rVV10": {"top_eV": 1.81, "reaction_energy_eV": -1.7}}]}}, "inhibitor_layers": {"Ru(0001)": {"form": "a layer of C₄H₇O from butanal, held by C–Ru and O–Ru bonds (butanal → C₄H₇O* + ½ H₂)", "molecules_in_the_cell": 6, "molecules_per_nm2": 3.8, "height_Å": 4.8, "bonds_to_the_face": {"C–Ru": {"for_each_molecule": 3.0, "mean_Å": 2.32}, "O–Ru": {"for_each_molecule": 1.5, "mean_Å": 2.18}}, "share_of_the_face_hidden_from_above": 0.96, "widest_opening_from_above_Å": 0.7, "widest_opening_with_one_missing_Å": 2.8, "energy_of_adding_the_first_eV": {"r²SCAN+rVV10": -1.62, "rev-vdW-DF2": -1.35, "optB88-vdW": -1.27, "spread": "0.35 eV (22%)"}}, "SiOCH": {"no_layer": "No layer was built, since by r²SCAN+rVV10 the whole molecule leaves within a second even at 100 °C, and no reaction that was found would leave a lasting product within an hour at 1 kPa and up to 400 °C."}}, "precursor_on_a_full_layer": {"Ru(0001)": {"cell": "1.57 nm², with 172 atoms in the slab and its layer, 2×2 k-points and a cutoff of 540 eV", "not_searched": ["The products of an attack at the O that anchors the inhibitor, with a ligand going to the face's Ru didn't keep their bonds as DFT relaxed them."], "whole_molecule": {"shortest_distances_Å": {"its H to an inhibitor's O": 2.51}, "height_of_its_Ru_above_the_undisturbed_layer's_highest_heavy_atom_Å": 2.3, "bader_charge_of_the_bound_molecule_e": 0.02, "binding_energy_eV": {"r²SCAN+rVV10": -0.72, "rev-vdW-DF2": -0.61, "optB88-vdW": -0.83, "spread": "0.22 eV (31%)"}, "vibrations": "estimated", "desorption": {"log10_prefactor_per_second_at_250_C": 16.3, "log10_rate_constant_per_second": {"r²SCAN+rVV10": [9.0, 10.4, 11.4], "rev-vdW-DF2": [10.3, 11.5, 12.2], "optB88-vdW": [7.8, 9.4, 10.5], "spread": [2.5, 2.1, 1.7]}}}, "fastest_reaction_by_r²SCAN+rVV10_at_250_C": {"equation": "RuCp₂ → C₁₀H₉Ru* + H*, by C–H scission", "doubts": ["Some of these results are doubtful; see the notes after them."], "sort": "scission of one of its C–H bonds", "lengths_at_its_top_Å": {"C–H, parting": 1.66}, "barrier_eV": {"r²SCAN+rVV10": 1.87, "rev-vdW-DF2": 1.94, "optB88-vdW": 1.9, "spread": "0.07 eV (4%)"}, "top_eV": {"r²SCAN+rVV10": 1.15, "rev-vdW-DF2": 1.33, "optB88-vdW": 1.07, "spread": "0.26 eV (23%)"}, "reaction_energy_eV": {"r²SCAN+rVV10": -0.24, "rev-vdW-DF2": -0.01, "optB88-vdW": -0.29, "spread": "0.28 eV (117%)"}, "vibrations": "estimated", "log10_prefactor_per_second_at_250_C": 11.2, "notes_on_the_results": {"doubts": ["The search moved inhibitors by up to 3.5 Å across the face, and the energies include that. No barrier to those moves was calculated, so the layer may block more than this shows."]}}, "log10_rate_of_the_fastest_reaction_per_site_per_second": {"r²SCAN+rVV10": [-13.5, -11.1, -9.5], "rev-vdW-DF2": [-15.5, -12.8, -10.9], "optB88-vdW": [-12.5, -10.3, -8.9], "spread": [3.0, 2.5, 2.0]}}}, "precursor_on_a_layer_with_one_molecule_missing": {"Ru(0001)": {"cell": "1.57 nm², with 160 atoms in the slab and its layer, 2×2 k-points and a cutoff of 540 eV", "not_searched": ["The products of an attack at the O that anchors the inhibitor, with a ligand going to the face's Ru didn't keep their bonds as DFT relaxed them."], "whole_molecule": {"shortest_distances_Å": {"its H to the face's Ru": 3.01}, "height_of_its_Ru_above_the_undisturbed_layer's_highest_heavy_atom_Å": 1.2, "bader_charge_of_the_bound_molecule_e": 0.0, "binding_energy_eV": {"r²SCAN+rVV10": -0.89, "rev-vdW-DF2": -0.78, "optB88-vdW": -1.02, "spread": "0.24 eV (27%)"}, "vibrations": "estimated", "desorption": {"log10_prefactor_per_second_at_250_C": 16.3, "log10_rate_constant_per_second": {"r²SCAN+rVV10": [7.0, 8.8, 10.0], "rev-vdW-DF2": [8.3, 9.8, 10.9], "optB88-vdW": [5.4, 7.5, 8.9], "spread": [2.9, 2.3, 2.0]}}}, "fastest_reaction_by_r²SCAN+rVV10_at_250_C": {"equation": "RuCp₂ → C₁₀H₉Ru* + H*, by C–H scission", "doubts": ["Some of these results are doubtful; see the notes after them."], "sort": "scission of one of its C–H bonds", "lengths_at_its_top_Å": {"C–H, parting": 1.47}, "barrier_eV": {"r²SCAN+rVV10": 0.22, "rev-vdW-DF2": 0.42, "optB88-vdW": 0.59, "spread": "0.37 eV (168%)"}, "top_eV": {"r²SCAN+rVV10": -0.67, "rev-vdW-DF2": -0.36, "optB88-vdW": -0.43, "spread": "0.31 eV (46%)"}, "reaction_energy_eV": {"r²SCAN+rVV10": -1.56, "rev-vdW-DF2": -1.19, "optB88-vdW": -1.25, "spread": "0.37 eV (24%)"}, "vibrations": "estimated", "log10_prefactor_per_second_at_250_C": 11.5, "notes_on_the_results": {"doubts": ["By r²SCAN+rVV10 at 250 °C its H could return within a second, so its rate holds only if that H is carried off.", "The search moved inhibitors by up to 1.6 Å across the face, and the energies include that. No barrier to those moves was calculated, so the layer may block more than this shows."]}}, "log10_rate_of_the_fastest_reaction_per_site_per_second": {"r²SCAN+rVV10": [4.2, 4.2, 4.1], "rev-vdW-DF2": [4.1, 3.6, 2.9], "optB88-vdW": [4.2, 3.9, 3.4], "spread": [0.1, 0.6, 1.2]}}}, "comparison": {"about": "These are calculated steps on ideal slabs, and no forecast of whether or where a film grows, even where the methods agree. A rule that we built on such steps called 22 of 50 published cases of selective deposition rightly (44%), where always saying “no selectivity” gets 25. What follows comes from the same states as the rates above. The precursor's uptake is how often an empty site gains it for at least a second. Where the bound molecule stays that long, every collision is assumed to count, less any that a calculated saddle before that state turns back. Otherwise it's the collisions times the chance of its likeliest reaction that leaves its central atom there. It has a range where a product can fall back or carry that atom off, or where the whole molecule, if it ignored its neighbours, would fill most sites but leaves within a second, as the further step that uses that state up takes a second or no time. Where r²SCAN+rVV10 has a by-product leave within that second, its calculated exit is the further step, and gives no range. By our own criterion the inhibitor stays where a lone molecule takes the layer's form within 100 s at 100 Pa, and then can't return to the gas within a second. A form that loses an H to a metal, or an acidic one to a bare metallic nitride's N or a metal's adsorbed O (whose hop to the metal is assumed), stays instead unless it's over 0.2 eV uphill in free energy, with that H adsorbed or gone as H₂ at 0.1 Pa, and always where we lack the H's energy. The layer is then taken to be complete, unless heat removes one of its molecules, or takes one over the top of a scission on a metal (other than a β hydrogen's), within a second, which may only thin it, and the precursor then has no rate. Nor has it where a form that wouldn't last crosses such a top, or loses one of two fragments other than H, sooner than it returns to the gas. Otherwise, where no form stays the surface is taken to be clean, though a few molecules may still break there, and where only another form does, whose layer wasn't calculated, the precursor has no rate. A layer is full by our own cut-off on what a further molecule gains, and a missing molecule's site is as it was before the inhibitor came. Further bonds, cross-links and reactions of a molecule's leftover ligands are left out, and only a few sorts of loss were searched. A form that has given off a by-product is assumed not to return, though on a hydroxylated oxide it might, by taking a neighbouring OH's proton.", "the_inhibitor's_fate": {"Ru(0001)": {"note": "These leave out its decomposition, which has no calculated rate.", "r²SCAN+rVV10": ["stays unless it decomposes", "stays unless it decomposes", "stays unless it decomposes"], "rev-vdW-DF2": ["stays unless it decomposes", "stays unless it decomposes", "stays unless it decomposes"], "optB88-vdW": ["stays unless it decomposes", "stays unless it decomposes", "stays unless it decomposes"]}, "SiOCH": {"r²SCAN+rVV10": ["reacts too slowly to stay", "reacts too slowly to stay", "reacts too slowly to stay"], "rev-vdW-DF2": ["reacts too slowly to stay", "reacts too slowly to stay", "reacts too slowly to stay"], "optB88-vdW": ["reacts too slowly to stay", "reacts too slowly to stay", "reacts too slowly to stay"], "HSE06-D3(BJ)": ["reacts too slowly to stay", "reacts too slowly to stay", "reacts too slowly to stay"], "ωB97M-V": ["reacts too slowly to stay", "reacts too slowly to stay", "reacts too slowly to stay"]}}, "log10_of_the_precursor's_uptake_on_Ru(0001)_over_that_on_SiOCH": {"without the inhibitor": {"r²SCAN+rVV10": [23.9, 19.2, 16.1], "rev-vdW-DF2": [22.7, 18.3, 15.5], "optB88-vdW": [19.1, 15.3, 12.9], "spread": [4.8, 3.9, 3.2]}}, "at_250_C": {"the inhibitor": "By r²SCAN+rVV10, on Ru(0001) the inhibitor stays unless it decomposes, and on SiOCH it reacts too slowly to stay. On Ru(0001) no rate is given for the layer's loss by heat or H₂. The film's own surface is like Ru(0001), so in this model further doses of the inhibitor would fare on the film as they do there.", "without the inhibitor": "By r²SCAN+rVV10, on Ru(0001) the precursor binds by 2.7 eV and stays, and is assumed to be taken up at every collision, which is an upper limit, as any barrier on its way in is left out. On Ru(0001) its bound state already has a bond far longer than in the gas, and so is partly reacted. On SiOCH the precursor is taken up by reacting (O–H* + RuCp₂ → O–Ru(C₅H₅)* + CpH), at under 10^-10 s⁻¹. On SiOCH that reaction may have an easier way than the one that is given, so the rate may be too low. Its calculated uptake is at least tenfold faster on Ru(0001) by all 3 methods."}}}